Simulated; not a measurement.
{"formula": "Cs3DyY2Se6", "space_group": "C2/m", "property": "refractive index and optical absorption", "method": {"name": "r²SCAN+rVV10 by independent particles, moved to HSE06's gap, without excitons, local fields, phonons or spin–orbit coupling", "program": "our DFT code", "known_error": "We have no test with 4f electrons held in the core, and in our tests on 54 other crystals with direct gaps over 1.2 eV, it missed the refractive index measured below the gap by 3% on average."}, "notes": ["The 4f electrons of Dy are held in the core, so every transition from or to them is missing, and the real crystal can absorb light below these onsets.", "The onsets share the error of HSE06's gap. In our tests on six semiconductors with 4f electrons in the core, HSE06's gap was narrower than the measured one, mostly an edge of absorption, by 0.35 eV on average and by up to 0.6.", "Coordinates of k are in the reciprocal axes of the conventional cell.", "The remaining notes are on the crystal's structure and ground state.", "Dy is calculated as trivalent, with its 4f electrons held in the core, so their moment and levels are left out. Its PAW file is pslibrary's, regenerated with an added f projector that was set by agreement with VASP.", "The gap in r²SCAN+rVV10 is usually too narrow, but the 4f levels that are left out, above all Pr's and Tb's, can really lie inside a wide gap, and make the real one narrower still."], "values": {"refractive_index_at_long_wavelengths": 2.27, "electronic_permittivity": 5.16, "refractive_index_at_589_nm": 2.41, "refractive_index_at_589_nm_by_polarisation": {"perpendicular to the ab plane": 2.35, "along a": 2.44, "along b": 2.44}, "birefringence_at_long_wavelengths": 0.063, "birefringence_at_589_nm": 0.089, "abbe_number": 11, "onset_of_direct_absorption_at_1_per_μm_eV": 3.36, "onset_above_band_gap_eV": 0.75, "onset_of_direct_absorption_at_10_per_μm_eV": 3.45, "direct_absorption_at_589_nm_per_μm": 0, "efficiency_of_an_ideal_solar_cell_0.5_μm_thick_by_direct_absorption_percent": 1.5}, "structure": {"cell": {"a": 7.291, "b": 12.635, "c": 8.66, "beta": 106.29}, "sites": [["Cs", "2a", 0, 0, 0], ["Cs", "4g", 0, 0.3333, 0], ["Dy", "2d", 0, 0.5, 0.5], ["Y", "4h", 0, 0.1666, 0.5], ["Se", "4i", 0.2296, 0, 0.687], ["Se", "8j", 0.2285, 0.3337, 0.6868]], "relaxed_in": "r²SCAN+rVV10", "starting_structure": "a calculated one from the Alexandria database"}, "ground_state": {"method": "r²SCAN+rVV10", "program": "our DFT code", "energy_above_hull_meV_per_atom": 1, "magnetic_order_without_4f_moments": "none"}, "notes_on_the_results": {"notes": ["Every transition is moved up by 0.53 eV, which makes the least direct gap 3.07 eV, as in HSE06. The band gap in HSE06 is 2.61 eV, and without phonons nothing is absorbed between the two.", "The transition across r²SCAN+rVV10's least direct gap, at a point near k = (0.51, 0.3, −0.45), is forbidden or nearly so: its Kane energy 2|p|²/m is under 0.01 eV. The first transition at that point whose mean Kane energy is 1 eV or more lies 0.38 eV higher.", "The polarisations' onsets lie close together: their spread, from where one reaches 1 per μm to where all do, is 0.02 eV.", "Up to 10 eV, the mean ε₂, smoothed by 0.1 eV, has peaks of 7.0 at 4.1 eV and 8.8 at 7.1 eV.", "Sunlight (AM1.5G) offers 5.0 mA/cm² above the band gap of 2.61 eV, of which a film 500 nm thick on a mirror, with no reflection at its front, absorbs 0.7 by direct transitions. With only the radiative loss of a perfect absorber with that gap, a film's efficiency would be 1.5%. With so indirect a gap a real film also absorbs with a phonon's help, as silicon does, and could be far more efficient."]}, "run_times": {"this_property": ["Our DFT code, HSE06 single point with band energies (12 atoms, 30 k-points, bands at 5 k-points): 3.8 min on 16 vCPUs (Intel Xeon).", "Our DFT code, r²SCAN+rVV10 single point with independent-particle optics (12 atoms, 48 k-points, 160 bands, k·p interpolation between the k-points): 2.9 min on 4 vCPUs (Intel Xeon).", "Our DFT code, r²SCAN+rVV10 single point with independent-particle optics (12 atoms, 48 k-points, 1 k-point for the optics, 43 empty bands): 59 s on 4 vCPUs (Intel Xeon).", "Together these used 77 vCPU-minutes."]}}